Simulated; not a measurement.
{"formula": "C15H16N2OS", "space_group": "P2_1", "property": "Bader charges", "method": {"name": "r²SCAN+rVV10, with Bader's analysis of the density", "program": "our DFT code", "known_error": "In our tests on over 100 crystals, our DFT code's and VASP's mean charges of an element differed by 0.01 e in the median, and by about 0.3 e at most, in perchlorates, where our DFT code's match a calculation with all the electrons."}, "notes": ["Sites are numbered by element in the order of the structure's list, and are given only where an element's atoms differ by 0.05 e or more.", "A Bader charge is not an oxidation state: in a salt it's usually smaller, and in an alloy it also counts how the atoms share the space.", "Our own script averages the atoms' charges, and gives any maximum of the density on a bond between two like atoms of a non-metal or metalloid to those atoms.", "The remaining notes are on the crystal's structure and ground state.", "In a crystal of molecules, the gap in r²SCAN+rVV10 was typically 35 to 45% narrower than by G₀W₀ in our tests."], "values": {"mean_charges_e": {"C": 0.18, "H": 0.06, "O": -1.23, "N": -1.22, "S": 0.03}, "charges_of_unlike_sites_e": {"C1": -0.05, "C2": -0.05, "C3": -0.03, "C4": -0.03, "C5": -0.05, "C6": 0.24, "C7": -0.05, "C8": -0.06, "C9": -0.05, "C10": 0.37, "C11": 0.05, "C12": -0.02, "C13": 1.47, "C14": 0.69, "C15": 0.32, "H1": 0.09, "H2": 0.06, "H3": 0.07, "H4": 0.06, "H5": 0.1, "H6": 0.03, "H7": 0.04, "H8": 0.04, "H9": 0.09, "H10": 0.04, "H11": 0.06, "H12": 0.05, "H13": 0.04, "H14": 0.05, "H15": 0.03, "H16": 0.05, "N1": -1.26, "N2": -1.18}, "mean_basin_volumes_Å3": {"C": 9.5, "H": 6.4, "O": 18.9, "N": 13.4, "S": 26.8}}, "structure": {"cell": {"a": 5.2, "b": 10.934, "c": 11.374, "beta": 89.85}, "sites": [["C", "2a", 0.024, 0, 0.3827], ["C", "2a", 0.0612, 0.0729, 0.1496], ["C", "2a", 0.1358, 0.4936, 0.8171], ["C", "2a", 0.117, 0.6908, 0.1893], ["C", "2a", 0.1552, 0.4594, 0.6991], ["C", "2a", 0.1608, 0.8944, 0.7688], ["C", "2a", 0.2242, 0.0764, 0.3479], ["C", "2a", 0.2396, 0.1141, 0.2315], ["C", "2a", 0.1983, 0.8061, 0.6642], ["C", "2a", 0.3176, 0.4402, 0.9064], ["C", "2a", 0.3341, 0.6338, 0.2545], ["C", "2a", 0.379, 0.6841, 0.375], ["C", "2a", 0.4145, 0.8925, 0.6278], ["C", "2a", 0.4716, 0.4803, 0.0965], ["C", "2a", 0.4805, 0.5414, 0.2129], ["H", "2a", -0.0309, 0.9316, 0.7829], ["H", "2a", -0.0034, 0.4722, 0.5263], ["H", "2a", 0.0647, 0.64, 0.1109], ["H", "2a", 0.0765, 0.101, 0.0585], ["H", "2a", 0.0349, 0.803, 0.6044], ["H", "2a", -0.0487, 0.6999, 0.2482], ["H", "2a", 0.168, 0.7842, 0.1632], ["H", "2a", 0.2576, 0.3454, 0.9257], ["H", "2a", 0.2592, 0.7134, 0.6851], ["H", "2a", 0.3355, 0.7818, 0.3769], ["H", "2a", 0.3104, 0.4002, 0.6703], ["H", "2a", 0.3655, 0.1071, 0.4113], ["H", "2a", 0.2516, 0.64, 0.4391], ["H", "2a", 0.3928, 0.1742, 0.2023], ["H", "2a", 0.4238, 0.1699, 0.5956], ["H", "2a", 0.5118, 0.4334, 0.8684], ["O", "2a", 0.4069, 0.3922, 0.4396], ["N", "2a", 0.3212, 0.5098, 0.0139], ["N", "2a", 0.3445, 0.979, 0.7136], ["S", "2a", 0.3049, 0.8542, 0.9099]], "relaxed_in": "r²SCAN+rVV10", "starting_structure": "a measured one from the Crystallography Open Database"}, "ground_state": {"method": "r²SCAN+rVV10", "program": "our DFT code", "energy_above_hull_meV_per_atom": 216, "magnetic_order": "none"}, "notes_on_the_results": {"notes": ["The remaining notes are on the crystal's structure and ground state.", "Its volume ends 10% smaller than in the measured structure from which it began. The calculation leaves out thermal and zero-point expansion."]}, "run_times": {"this_property": ["Our DFT code, r²SCAN+rVV10 single point with Bader charges (70 atoms, 72 k-points): 53 s on 16 vCPUs (AMD EPYC)."]}}